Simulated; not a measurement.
{"formula": "SrSnOTe", "space_group": "Pnma", "property": "effective masses", "method": {"name": "r²SCAN+rVV10 without spin–orbit coupling or phonons, as the bare bands' conductivity masses, averaged over each edge's carriers at 300 K", "program": "The DFT code and BoltzTraP2 26.3.1", "known_error": "In our tests against HSE06 with spin–orbit coupling, r²SCAN's mean masses were 8% off for the electrons of 12 semiconductors and 13% off for the holes of nine, which were mostly too light."}, "notes": ["A carrier's mass is the harmonic mean over directions.", "The distance to the next band is the least at one k-point, among the states within 0.1 eV of the edge.", "Spin–orbit coupling on its heavy atoms can change the masses markedly.", "Coordinates of k are in the reciprocal axes of the conventional cell.", "The remaining notes are on the crystal's structure and ground state.", "The gap in r²SCAN+rVV10 is typically 20 to 30% too narrow, by our tests."], "caution": "The crystal's structure or ground state is in some doubt; see the notes after the results.", "structure": {"cell": {"a": 8.511, "b": 4.299, "c": 11.291}, "sites": [["Sr", "4c", 0.1631, 0.25, 0.0574], ["Sn", "4c", 0.0646, 0.25, 0.7301], ["O", "4c", 0.4727, 0.25, 0.6046], ["Te", "4c", 0.1603, 0.25, 0.3573]], "relaxed_in": "r²SCAN+rVV10", "starting_structure": "a calculated one from the Open Quantum Materials Database"}, "values": {"electron_mass_mₑ": 0.57, "electron_masses_by_direction_mₑ": {"along b": 0.36, "along a": 0.45, "along c": 3.7}, "electron_density_of_states_mass_mₑ": 1.8, "effective_density_of_conduction_states_at_300_K_per_cm3": 5.9e+19, "conduction_bottom_at": "near k = (0, 0.45, 0.01)", "distance_to_the_next_conduction_band_eV": 0.0, "hole_mass_mₑ": 0.6, "hole_masses_by_direction_mₑ": {"along b": 0.28, "along a": 1.3, "along c": 1.4}, "hole_density_of_states_mass_mₑ": 0.94, "effective_density_of_valence_states_at_300_K_per_cm3": 2.3e+19, "valence_top_at": "Γ", "distance_to_the_next_valence_band_eV": 0.13}, "ground_state": {"method": "r²SCAN+rVV10", "program": "dft", "energy_above_hull_meV_per_atom": 57, "magnetic_order": "none"}, "notes_on_the_results": {"notes": ["The remaining notes are on the crystal's structure and ground state.", "The crystal's relaxation moved far from the starting structure."]}, "run_times": {"this_property": ["r²SCAN+rVV10 single point with band energies, 6 runs (16 atoms, 30 k-points): from 12 s (bands at 30 k-points) to 53 s (bands at 320 k-points) on 16 vCPUs (AMD EPYC), summing to 3.1 min.", "r²SCAN+rVV10 single point with band energies (16 atoms, 30 k-points, bands at 1 k-point): 19 s on 4 vCPUs (AMD EPYC).", "BoltzTraP2, band interpolation and Boltzmann transport (16 atoms, 6 bands, 678 irreducible k-points): 12 s on 4 vCPUs (AMD EPYC).", "Together these used 51 vCPU-minutes."]}}